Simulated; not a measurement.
{"formula": "Sr2Cu4ZnGa3", "space_group": "P-4m2", "property": "electric field gradients and quadrupole couplings", "method": {"name": "r²SCAN", "program": "dft", "known_error": "In our tests on 74 crystals, 83 quadrupole couplings of various elements lay typically 10% from the measured ones, and within 25% four times in five, though small ones can be far off."}, "notes": ["The gradients are for atoms at rest. Vzz is the tensor's principal value of largest size. A coupling is the size of eQVzz/h, for the isotope's tabulated quadrupole moment Q (Stone, IAEA, INDC(NDS)-0833, 2021). A site's number counts its element's sites in the structure's order."], "caution": "Some of these results are doubtful; see the notes after them.", "values": {"sites": {"Sr": {"Vzz_1e21_V_per_m2": -0.81, "asymmetry": 0.38, "isotope": "87Sr", "quadrupole_coupling_size_MHz": 5.95, "highest_NQR_line_MHz": 0.979}, "Cu1": {"Vzz_1e21_V_per_m2": 2.54, "asymmetry": 0.0, "Vzz_axis": "along c", "isotope": "63Cu", "quadrupole_coupling_size_MHz": 13.5, "highest_NQR_line_MHz": 6.76}, "Cu2": {"Vzz_1e21_V_per_m2": 2.18, "asymmetry": 0.0, "Vzz_axis": "along c", "isotope": "63Cu", "quadrupole_coupling_size_MHz": 11.6, "highest_NQR_line_MHz": 5.8}, "Cu3": {"Vzz_1e21_V_per_m2": 2.02, "asymmetry": 0.41, "Vzz_axis": "at right angles to c", "isotope": "63Cu", "quadrupole_coupling_size_MHz": 10.8, "highest_NQR_line_MHz": 5.53}, "Zn": {"Vzz_1e21_V_per_m2": 3.77, "asymmetry": 0.0, "isotope": "67Zn", "quadrupole_coupling_size_MHz": 11.1, "highest_NQR_line_MHz": 3.34}, "Ga1": {"Vzz_1e21_V_per_m2": -1.64, "asymmetry": 0.0, "isotope": "69Ga", "quadrupole_coupling_size_MHz": 6.77, "highest_NQR_line_MHz": 3.38}, "Ga2": {"Vzz_1e21_V_per_m2": 1.08, "asymmetry": 0.48, "isotope": "69Ga", "quadrupole_coupling_size_MHz": 4.45, "highest_NQR_line_MHz": 2.31}}}, "structure": {"cell": {"a": 4.359, "c": 9.869}, "sites": [["Sr", "2g", 0, 0.5, 0.2476], ["Cu", "1a", 0, 0, 0], ["Cu", "1b", 0.5, 0.5, 0], ["Cu", "2g", 0, 0.5, 0.6254], ["Zn", "1c", 0.5, 0.5, 0.5], ["Ga", "1d", 0, 0, 0.5], ["Ga", "2g", 0, 0.5, 0.8815]], "relaxed_in": "r²SCAN", "starting_structure": "a calculated one from the Alexandria database"}, "ground_state": {"method": "r²SCAN", "program": "dft", "energy_above_hull_meV_per_atom": 53, "magnetic_order": "none"}, "notes_on_the_results": {"notes": ["At Cu3, a coarser mesh of k-points changes the gradient by 6%.", "By Löwdin's projections, Cu1's d orbitals hold 9.71 electrons, and dxy + dx²−y² − (dxz + dyz)/2 − dz² is −0.02, with z along the axis of Vzz; Cu2's d orbitals hold 9.71 electrons, and dxy + dx²−y² − (dxz + dyz)/2 − dz² is −0.02, with z along the axis of Vzz; Cu3's d orbitals hold 9.74 electrons, and dxy + dx²−y² − (dxz + dyz)/2 − dz² is −0.02, with z along the axis of Vzz. These counts move charge from anions to cations, so they compare only between sites with like neighbours, and to about 0.03 electron. A positive imbalance makes Vzz more positive, but uneven p orbitals, which aren't counted, often outweigh it.", "At Sr, Zn, Ga1 and Ga2, a coarser mesh of k-points may change the gradient by up to a quarter, or by 0.04 × 10²¹ V/m² where it is small."]}, "run_times": {"this_property": ["r²SCAN single point with electric field gradients (10 atoms, 2,028 k-points): 35 s on 16 vCPUs (AMD EPYC).", "r²SCAN single point with electric field gradients (10 atoms, 968 k-points): 83 s on 4 vCPUs (AMD EPYC).", "r²SCAN single point (10 atoms, 486 k-points): 56 s on 4 vCPUs (AMD EPYC).", "Together these used 19 vCPU-minutes."]}}